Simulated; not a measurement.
{"step": "SiHCl3* → SiHCl2* + Cl*", "covered_by": "I*, 10 in the cell, or 6.5 a nm²", "face": "TaSi₂(10-12)", "about": "Part of a network of reactions for the thermal atomic layer deposition of TaSi2 on itself. The slab was cut from the crystal at rev-vdW-DF2's lattice (a = 4.800, c = 6.586 Å), and is 7.6 Å thick, with its lowest 52% of atoms held and Si outermost. In rev-vdW-DF2 it had the lowest surface energy of 24 endings of 6 low-index faces that aren't polar, each in its smallest cell, at chemical potentials midway between those of the film's equilibria with its two neighbouring solids. In rev-vdW-DF2's tests of this slab with Cl, CO and an adatom, a finer k-mesh than the energies' moved an energy of adsorption by up to 0.009 eV (0.6%), a wider cell (where the site was the same) by 0.01 eV (0.7%), and more held layers by 0.06 eV (3.8%), where the percentages are of those energies' mean size.", "method": "Plane-wave PAW DFT in our DFT code. rev-vdW-DF2 made the structures and vibrations, from starts that learned potentials proposed, and r²SCAN+rVV10, optB88-vdW and RPBE are single points on those structures. optB88-vdW is close kin to rev-vdW-DF2, so their agreement shows little. RPBE has no dispersion, so it binds large fragments too weakly, to the slab and to each other. A star marks what is adsorbed. Energies are electronic, with no zero-point energy unless they say so. PET-MAD ran with D3 dispersion. The slab is Ta27Si60, with its lowest 45 atoms held, in a cell of 1.53 nm² by 25 Å, with a dipole correction. Its k-mesh is 2×2 shifted for structures and 3×3 shifted for energies, which are extrapolated from a Gaussian smearing of 0.2 eV. Each energy had a search for lower electronic states. rev-vdW-DF2's also tested for a magnet, and the other methods have spin only where it found one. In a bond or a structure the slab's atoms are marked (s) and the layer's (l), and z is from the slab's highest atom under the layer alone. Atoms count as bonded within 1.22 times the sum of their covalent radii plus 0.1 Å, and hollows of different stacking aren't told apart. Wavenumbers are with the slab held still, so by the reduced mass the stretch of a bond to one of its atoms is too low, by up to about half where that atom is much the lighter. The layer is held still too, so the stretch of a heavy atom's bond to one of its light atoms can be several times too low. The layer's copies are spectators, and whatever the equation names is added to them. Every structure has that same count, which stay whole on the slab but are arranged anew, and its energy is taken against the layer alone, as its own search arranged it, which needn't be the lowest way. What is added can squeeze the spectators into the rest of a small cell, which can cost more than on a wide face at this coverage. Only a metal atom that is added, bare or in a complex, may bond to spectators, and not if one of its ligands is their like. Any other bond to one counts as another species, and so as another step. Whether such a layer would form, or last at a process's temperature, isn't tested here. Each reactant and product is at its lowest found, in a cell of its own with the whole layer. But SiHCl3* was sought by landing the free molecule, so a lower form may lie behind a barrier. A path may pass through such a form, and the values still count from the given one.", "the_layer_alone_in_rev-vdW-DF2": {"copies_by_their_bonds": {"I to 1 Si and 1 Ta": 5, "I to 1 Si": 4, "I to 1 Ta": 1}, "it_rebuilds_the_face": "It moves atoms of the slab by up to about 0.8 Å."}, "search": "The learned potential PET-MAD began 18 scans and 40 guesses with the bonds half made, tried tops in 112 further arrangements of the spectators, and refined the lowest. DFT tried 1 of its lowest paths, and a lower one may exist. Moves between sites, of the spectators too, are taken to be faster than the step.", "known_errors": ["Against 15 barriers of small molecules on Ru, Rh, Ir and NiAl, derived from measurements (three are those of functionals that match molecular beams, one of them RPBE), the mean absolute error was 0.41 eV (46% of the mean size) in rev-vdW-DF2, 0.50 (55%) in r²SCAN+rVV10, 0.35 (39%) in optB88-vdW and 0.16 (18%) in RPBE. On average rev-vdW-DF2 put the 7 from the gas 0.56 eV (77%) too low, the 5 splittings on the surface 0.29 eV (31%) too low and the 3 recombinations 0.28 eV (22%) too high. In rev-vdW-DF2, 29 differences between them of over 0.2 eV (0.87 on average) were 58% off, and 86% had the right sign. So rev-vdW-DF2 missed our pass mark (0.2 eV and 25%, with differences under 50% off and 85% right in sign). RPBE met it. Trends between faces are barely tested. No measured case had a halogen, a precursor or a large ligand, or was on Mo or a silicide.", "That check is of clean faces. Among spectators only two values were checked, water's binding among O on Ru and CO's barrier to burning among O on Rh (with 0.44 of a layer, against the measured 0.5), and the mean absolute error was 0.18 eV (20% of the mean size) in rev-vdW-DF2, 0.33 (37%) in r²SCAN+rVV10, 0.18 (21%) in optB88-vdW and 0.27 (30%) in RPBE. These are too few for a pass.", "A lower arrangement may exist. A fragment that is no step's reactant has seldom had such a start.", "Of 161 random states and tops on covered faces, a search twice as long from another seed found one lower by over 0.1 eV for 29 (18%), by 1.12 eV at most, and only a higher one for 25. It found one for 1 of the 2 that had none.", "In 14 random cases with no spin in the narrower cells, VASP's r²SCAN+rVV10 gave the saddles' heights over their two ends within 0.008 eV of this program's on average (1.0% of their mean size), and 0.04 eV at worst."], "outcome": "The top is a saddle that was converged on DFT's forces, with a negative curvature along its mode. DFT relaxations from its two sides gave the structures before and after it. Those could stop at 0.05 eV/Å, so either may be a shelf and no true minimum.", "top_above_the_reactants_eV": {"covered": {"rev-vdW-DF2": 2.78, "r²SCAN+rVV10": 3.22, "optB88-vdW": 2.95, "RPBE": 3.85, "range": "1.07 eV, 33% of their mean size (0.44 eV without RPBE)"}, "clean": {"r²SCAN+rVV10": 0.54, "optB88-vdW": 0.54, "RPBE": 0.64}}, "top_above_the_free_molecule_eV": {"covered": {"rev-vdW-DF2": 2.39, "r²SCAN+rVV10": 2.77, "optB88-vdW": 2.49, "RPBE": 4.05, "range": "1.66 eV, 57% of their mean size (0.38 eV without RPBE)", "signs": "agree"}, "clean": {"r²SCAN+rVV10": 0.13, "optB88-vdW": 0.03, "RPBE": 0.86}}, "top_above_the_products_eV": {"covered": {"rev-vdW-DF2": 1.65, "r²SCAN+rVV10": 2.19, "optB88-vdW": 1.67, "RPBE": 1.5, "range": "0.69 eV, 39% of their mean size (0.54 eV without RPBE)"}, "clean": {"r²SCAN+rVV10": 1.61, "optB88-vdW": 1.37, "RPBE": 1.14}}, "reaction_energy_eV": {"covered": {"rev-vdW-DF2": 1.13, "r²SCAN+rVV10": 1.03, "optB88-vdW": 1.28, "RPBE": 2.35, "range": "1.32 eV, 91% of their mean size (0.25 eV without RPBE)", "signs": "agree"}, "clean": {"rev-vdW-DF2": -0.98, "r²SCAN+rVV10": -1.08, "optB88-vdW": -0.84, "RPBE": -0.5}}, "rise_of_the_top_from_the_clean_face_eV": {"r²SCAN+rVV10": 2.64, "optB88-vdW": 2.46, "RPBE": 3.19, "signs": "agree"}, "rates": {"about": "By transition-state theory, at kT/h over the highest in free energy of the top and the two sides, with no tunnelling, diffusion or count of equivalent paths. Where two fragments meet, a constant is per site, and is to be multiplied by both coverages. The adsorbate's atoms vibrate harmonically on a rigid slab, with imaginary modes and those under 50 cm⁻¹ raised to that, which understates the entropy of what is loosely bound. They leave out the layer's own vibrations and the entropy of its arrangements.", "°C": [200, 300, 400], "forward": {"rev-vdW-DF2_zero_point_change_to_the_top_eV": -0.03, "rev-vdW-DF2_prefactor_over_the_top_at_300_°C_per_s": "3.3e+11", "log10_rate_constant_per_s": {"rev-vdW-DF2": [-17.7, -12.6, -9.0], "r²SCAN+rVV10": [-22.5, -16.5, -12.3], "optB88-vdW": [-19.6, -14.1, -10.3], "RPBE": [-29.1, -22.0, -17.0], "range": [11.4, 9.4, 8.0], "range_without_RPBE": [4.8, 3.9, 3.3]}}, "backward": {"rev-vdW-DF2_zero_point_change_to_the_top_eV": -0.02, "rev-vdW-DF2_prefactor_over_the_top_at_300_°C_per_s": "5.3e+12", "log10_rate_constant_per_s": {"rev-vdW-DF2": [-4.7, -1.6, 0.5], "r²SCAN+rVV10": [-10.5, -6.4, -3.5], "optB88-vdW": [-4.9, -1.8, 0.3], "RPBE": [-3.1, -0.3, 1.7], "range": [7.4, 6.1, 5.2], "range_without_RPBE": [5.8, 4.8, 4.0]}}, "from_the_gas": {"about": "Of an ideal gas that is trapped at every collision, and then either leaves or takes this step, on 15 sites a nm². It assumes a free way to where the path begins, which may be a ready hole in the layer, so the real chance may be orders of magnitude lower.", "collisions_per_site_and_s_at_10_Pa": [6900.0, 6300.0, 5800.0], "log10_chance_per_collision_if_the_way_in_is_free": {"rev-vdW-DF2": [-30.2, -25.6, -22.3], "r²SCAN+rVV10": [-34.2, -28.9, -25.1], "optB88-vdW": [-31.2, -26.4, -23.0], "RPBE": [-47.9, -40.2, -34.7], "range": [17.7, 14.6, 12.4], "range_without_RPBE": [4.0, 3.3, 2.8]}}}, "in_rev-vdW-DF2": {"apart": {"SiHCl3*": "it lies clear of the slab", "Cl*": "Cl to 2 Si and 1 Ta", "SiHCl2*": "Si to 1 Si"}, "along_the_path": {"before": {"eV_against_the_top_on_the_structures_mesh": -0.4, "parting_Si2–Cl4_Å": 2.05, "bonded": "no bond to the slab"}, "top": {"eV_against_the_top_on_the_structures_mesh": 0.0, "parting_Si2–Cl4_Å": 2.27, "bonded": "Si to 1 Si; Cl to 1 Ta"}, "after": {"eV_against_the_top_on_the_structures_mesh": -0.61, "parting_Si2–Cl4_Å": 3.73, "bonded": "Si to 1 Si; Cl to 1 Si and 1 Ta"}}, "at_the_top": {"bonds_to_the_slab_Å": {"Si2–Si(s)": [2.77], "Cl4–Ta(s)": [2.6]}, "own_bonds_Å": {"Cl1–Si2": 2.08, "Si2–H3": 1.49, "Si2–Cl4": 2.27, "Si2–Cl5": 2.1}, "bader_charge_e": -0.36, "bader_charges_e": {"Cl1": -0.74, "Si2": 2.38, "H3": -0.59, "Cl4": -0.68, "Cl5": -0.73}, "work_function_eV": {"the_layer_alone": 4.92, "with_it": 5.17}, "wavenumbers_cm-1": "51i 35 61 81 99 111 171 195 242 255 427 491 600 777 2119", "to_the_nearest_spectators_Å": ["H3–I(l) 2.67", "Cl1–I(l) 3.46", "Si2–I(l) 3.63"]}}, "notes": ["The two faces' tops are bound in unlike ways, so their difference includes a change of path.", "In RPBE the reactant lies above the free molecule at this structure, so barriers and rates from that state mean little there."], "doubts": ["Some of these results are doubtful; see the notes after them."], "notes_on_the_results": {"doubts": ["SiHCl3*, with the layer, moves an atom of the slab by about 0.88 Å, so it doesn't simply lie on the face as that was cut.", "In rev-vdW-DF2 1 of 6 starts of SiHCl3* didn't stay as they were. The lowest of those bonded to a spectator, or changed or pushed off one, 0.02 eV below the given state, which may be short-lived.", "In rev-vdW-DF2 3 of 5 starts of SiHCl3* on the clean face didn't stay as they were. The lowest of those became SiCl3* + H*, 0.55 eV below the given state, which may be short-lived.", "Cl*, with the layer, moves an atom of the slab by about 1.11 Å, so it doesn't simply lie on the face as that was cut.", "SiHCl2*, with the layer, moves an atom of the slab by about 1.34 Å, so it doesn't simply lie on the face as that was cut.", "In rev-vdW-DF2 1 of 5 starts of SiHCl2* didn't stay as they were. The lowest of those bonded to a spectator, or changed or pushed off one, 0.49 eV above the given state.", "In rev-vdW-DF2 1 of 5 starts of SiHCl2* on the clean face didn't stay as they were. The lowest of those became SiCl* + Cl* + H*, 0.55 eV below the given state, which may be short-lived.", "The top, with the layer, moves an atom of the slab by about 0.76 Å, so it doesn't simply lie on the face as that was cut."]}, "run_times": ["a search for a fragment's layers with the learned potential PET-MAD (103 atoms): 1,424 s on 16 vCPUs (AMD EPYC).", "anneals by molecular dynamics, and relaxations with a learned potential, and not DFT (97 atoms): 120 s on one shared H100.", "relaxations with a learned potential, and not DFT (97 atoms): 1 s on one shared H100.", "rev-vdW-DF2 relaxation of a slab in our DFT code, 5 runs (97 atoms): 110 to 141 s each on 16 vCPUs (AMD EPYC).", "rev-vdW-DF2 single point on a slab in our DFT code, with a search for lower electronic states, 4 runs (97 to 102 atoms): 39 to 442 s each on 16 vCPUs (AMD EPYC).", "a search for a fragment's poses with the learned potential PET-MAD (92 atoms): 491 s on 16 vCPUs (AMD EPYC).", "a search for a step's saddles with the learned potential PET-MAD, 2 runs (92 to 102 atoms): 1,653 to 4,410 s each on 16 vCPUs (AMD EPYC).", "a search for a fragment's poses among spectators with the learned potential PET-MAD (102 atoms): 587 s on 16 vCPUs (Intel Xeon).", "rev-vdW-DF2 search for a saddle and its ends in our DFT code, with the learned potential PET-MAD choosing the steps (102 atoms): 747 s on 16 vCPUs (AMD EPYC).", "r²SCAN+rVV10 single point on a slab in our DFT code, with a search for lower electronic states, 2 runs (97 to 102 atoms): 197 to 289 s each on 16 vCPUs (AMD EPYC).", "optB88-vdW single point on a slab in our DFT code, with a search for lower electronic states, 2 runs (97 to 102 atoms): 91 to 102 s each on 16 vCPUs (AMD EPYC).", "RPBE single point on a slab in our DFT code, with a search for lower electronic states, 2 runs (97 to 102 atoms): 95 to 97 s each on 16 vCPUs (AMD EPYC, Intel Xeon).", "rev-vdW-DF2 force constants of an adsorbate by finite differences in our DFT code (102 atoms): 1,997 s on 16 vCPUs (Intel Xeon)."]}